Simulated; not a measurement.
{"formula": "BaCuSF", "space_group": "P4/nmm", "property": "point defect", "of": {"defect": "Ba on Cu's site"}, "method": {"name": "HSE06 supercell at one k-point, with the atoms held where r²SCAN left them after a search in PBEsol, and corrected for its size", "program": "VASP 6.6.1, with our DFT code for the band gap and the permittivities, and pydefect 0.10.1 for the correction", "known_error": "This sort of defect wasn't checked systematically, but donors' levels deeper than 0.1 eV were 0.3 eV from measured ones on average, and anion vacancies' 0.5 eV."}, "notes": ["Charges from +1 to −3 were calculated, in a supercell of 64 atoms whose images lie 11.6 Å apart. There, at one mean-value k-point, away from Γ, VASP relaxed 20 defect structures with PBEsol, and then, with r²SCAN, the best at each charge that the defect held. A relaxation stops, often at its first step in the second functional, once it is predicted to gain under 4 meV more in the first or 8 meV in the second, and that gain is counted. One that runs out of steps may have up to 50 meV left. The size correction (after Kumagai and Oba) uses a static permittivity of 12.2 to 14.0 by axis.", "VASP then ran HSE06 on six of the defect's structures and on the perfect cell, with the atoms held. Those are the states that were stable in r²SCAN or might become so, and the hybrid hasn't tested any other charge. The valence-band top is the perfect cell's highest level, moved by r²SCAN's step from its k-point to the true top, and the gap of 2.8 eV is HSE06's by our DFT code.", "Only the nearest neighbours are listed, so longer bonds may be left out.", "The remaining notes are on the crystal's structure and ground state.", "r²SCAN puts Cu's and Ag's filled d levels too high, so such a compound's gap is typically 0.6 to 1.1 eV too narrow, and can close."], "caution": "Some of these results are doubtful; see the notes after them.", "structure": {"origin_choice": 2, "cell": {"a": 4.092, "c": 9.071}, "sites": [["Ba", "2c", 0.25, 0.25, 0.3209], ["Cu", "2a", 0.75, 0.25, 0], ["S", "2c", 0.25, 0.25, 0.8568], ["F", "2b", 0.75, 0.25, 0.5]], "relaxed_in": "r²SCAN", "starting_structure": "a calculated one from the Materials Project"}, "values": {"host_band_gap_eV": 2.76, "stable_charges": [1, 0, -1], "transition_levels": [{"charges": "+1/0", "above_valence_band_eV": 2.28, "below_conduction_band_eV": 0.48}, {"charges": "0/-1", "above_valence_band_eV": 2.49, "below_conduction_band_eV": 0.28}]}, "ground_state": {"method": "r²SCAN", "program": "our DFT code", "energy_above_hull_meV_per_atom": 0, "magnetic_order": "none"}, "notes_on_the_results": {"notes": ["As the Fermi level rises through the gap, the defect's charge goes from +1 to 0, then −1. (+1/0) lies 2.28 eV above the valence-band top and 0.48 eV below the conduction-band bottom. (0/−1) lies 2.49 eV above the valence-band top and 0.28 eV below the conduction-band bottom.", "Counting from the valence-band top, the study from r²SCAN's energies, in the same gap, has (+1/0) at 2.13 eV; (0/−1) unsettled at 2.53 eV. That study's energy at a charge of 0 isn't plain r²SCAN's, whose self-interaction tends to spread a carrier. The trapped electron's energy is taken from its orbital, as calculated in the same structure without that carrier. Not all of that study's levels are settled.", "At a charge of +1, it has 4 S at 2.78 to 2.86 Å and 4 Cu at 3.24 to 3.27 Å, where Cu had 4 S at 2.42 Å and 4 Cu at 2.89 Å, and lies 0.3 Å off the site, and 2 Cu atoms have moved 0.7 to 0.8 Å away from the defect's site. At a charge of 0, with one unpaired electron and 49% of the atoms' spin on one Cu and one Ba, it has 4 S at 2.83 to 2.88 Å and 4 Cu at 3.13 to 3.30 Å, where Cu had 4 S at 2.42 Å and 4 Cu at 2.89 Å, and lies 0.4 Å off the site, and one S atom has moved 0.8 Å away from the defect's site. At a charge of −1, it has 4 S at 2.85 to 2.91 Å and 5 Cu at 3.10 to 3.40 Å, where Cu had 4 S at 2.42 Å and 4 Cu at 2.89 Å, and lies 0.3 Å off the site, and one S atom has moved 0.9 Å away from the defect's site.", "With self-interaction taken out, the study in r²SCAN traps an electron 0.63 eV from the conduction-band bottom, at a charge of 0. Methods can differ by half an eV or more on such a carrier, even on one structure.", "The charge 0 is stable by only 0.11 eV, which is within this method's error, so it may not be stable at all. HSE06 often makes so wide a gap too narrow, by a few tenths of an eV or, in the widest, by over 2 eV, so levels may lie further from one edge or both than is given, and one just inside the true gap may be missed."]}, "run_times": {"this_property": ["Our DFT code, r²SCAN single point (8 atoms, 64 k-points): 16 s on 4 vCPUs (AMD EPYC 7R43).", "Our DFT code, HSE06 single point (8 atoms, 64 k-points): 10 s on 16 vCPUs (AMD EPYC).", "Our DFT code, r²SCAN single point with band energies (8 atoms, 128 k-points, bands at 4 k-points): 4 s on 4 vCPUs (AMD EPYC 9R45).", "Our DFT code, r²SCAN DFPT Γ-point phonons, permittivity and Born charges with their ground state (8 atoms, 100 k-points, further k-points of its own for the field's response): 63 s on 4 vCPUs (Intel Xeon 6975P-C).", "pydefect, finite-size charge corrections, 29 runs: 2 to 4 s each on 4 vCPUs (AMD EPYC), summing to 73 s.", "Its runs, timed or not, include those on the perfect crystal, and the semilocal search for the defect's structures."]}}